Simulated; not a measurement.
{"formula": "Fe4Ti2O9", "space_group": "P-1", "property": "magnetic ordering temperature, exchange couplings and magnons", "method": {"name": "r²SCAN linear response, with a classical Monte Carlo", "program": "The DFT code and UppASD 6.0.2", "known_error": "On insulators it came within a fifth of the measured ordering temperature for 10 of 16 in our first test, but within a quarter for only 3 of 11 in a second, where it gave 0.5 to 5 times the measured one."}, "notes": ["The spins are turned slightly, with all the electrons free to relax, and the energy is mapped on E = −Σ J e·e over pairs of unit vectors, so a positive J favours parallel spins.", "In a ferrimagnet the Curie–Weiss temperature describes only the susceptibility far above the transition, and says little about the transition itself.", "The response is on a k-mesh of 108 points, with 312 empty bands and a smearing of 0.05 eV.", "The response leaves out the U with which the crystal was relaxed.", "The Curie–Weiss temperature is much rougher than an ordering temperature, and can have the wrong sign where couplings compete.", "A coupling's neighbours are the number of such pairs that an atom of its first site has, on average.", "For Cr, Mn, Fe and Ni, r²SCAN's couplings are about 1.1 to 1.7 times too strong (judging by Alaei et al., arXiv:2504.15764). Classical spins order too low, which partly hides that in the temperature.", "An element's sites are numbered as they come in the structure.", "The remaining notes are on the crystal's structure and ground state.", "In our tests on oxides, the gap in r²SCAN with a U missed measured ones by 0.5 eV on average, and was about as often too wide as too narrow.", "r²SCAN+U can choose the wrong magnetic order, or give one to a crystal that really has none."], "caution": "Some of these results are doubtful; see the notes after them.", "structure": {"cell": {"a": 5.083, "b": 5.449, "c": 11.671, "alpha": 97.22, "beta": 102.28, "gamma": 90.05}, "sites": [["Fe", "2i", 0.0527, 0.339, 0.0984], ["Fe", "2i", 0.1148, 0.8315, 0.2357], ["Fe", "2i", 0.2791, 0.9967, 0.575], ["Fe", "2i", 0.3768, 0.6788, 0.7603], ["Ti", "2i", 0.2211, 0.5164, 0.4288], ["Ti", "2i", 0.4581, 0.1619, 0.9023], ["O", "2i", 0.0577, 0.8455, 0.395], ["O", "2i", 0.1189, 0.9181, 0.8303], ["O", "2i", 0.1307, 0.6324, 0.6002], ["O", "2i", 0.2014, 0.6887, 0.0723], ["O", "2i", 0.236, 0.406, 0.8328], ["O", "2i", 0.2979, 0.4848, 0.2784], ["O", "2i", 0.3976, 0.1814, 0.0573], ["O", "2i", 0.4473, 0.2659, 0.4934], ["O", "2i", 0.4686, 0.9891, 0.2587]], "relaxed_in": "r²SCAN+U (U = 2.5 eV on Fe and 1.4 eV on Ti)", "starting_structure": "a calculated one from the Materials Project"}, "values": {"curie_temperature_K": 385, "mean_field_temperature_K": 679, "curie_weiss_temperature_K": -179, "model_keeps_the_order": true, "magnon_bandwidth_meV": 123, "spin_wave_stiffness_meV_Å2": 209, "exchange_stiffness_pJ_per_m": 4.3, "mean_spins_with_what_they_induce_μB": {"Fe1": 4.11, "Fe2": 4.67, "Fe3": 4.15, "Fe4": 4.39}, "chief_couplings": [{"pair": "Fe3–Fe4", "distance_Å": 2.9, "neighbours": 1, "spins": "parallel", "J_meV": 62.7}, {"pair": "Fe1–Fe2", "distance_Å": 2.93, "neighbours": 1, "spins": "opposed", "J_meV": 13.5}, {"pair": "Fe1–Fe2", "distance_Å": 3.35, "neighbours": 1, "spins": "opposed", "J_meV": -38.2}, {"pair": "Fe3–Fe3", "distance_Å": 3.0, "neighbours": 1, "spins": "parallel", "J_meV": 1.6}, {"pair": "Fe3–Fe3", "distance_Å": 3.13, "neighbours": 1, "spins": "parallel", "J_meV": 4.8}, {"pair": "Fe1–Fe4", "distance_Å": 3.02, "neighbours": 1, "spins": "parallel", "J_meV": 44.2}, {"pair": "Fe1–Fe4", "distance_Å": 3.02, "neighbours": 1, "spins": "parallel", "J_meV": 3.7}, {"pair": "Fe1–Fe1", "distance_Å": 3.02, "neighbours": 1, "spins": "parallel", "J_meV": 5.3}, {"pair": "Fe2–Fe3", "distance_Å": 3.34, "neighbours": 1, "spins": "opposed", "J_meV": -38.0}, {"pair": "Fe2–Fe4", "distance_Å": 3.66, "neighbours": 1, "spins": "opposed", "J_meV": -35.0}, {"pair": "Fe2–Fe4", "distance_Å": 3.7, "neighbours": 1, "spins": "opposed", "J_meV": -34.8}, {"pair": "Fe2–Fe4", "distance_Å": 3.75, "neighbours": 1, "spins": "opposed", "J_meV": -17.5}]}, "ground_state": {"method": "r²SCAN+U", "program": "dft", "energy_above_hull_meV_per_atom": 18, "magnetic_order": "ferrimagnetic"}, "notes_on_the_results": {"notes": ["In this calculation it is an insulator, with a gap of 0.25 eV. That is judged on a k-mesh, between whose points so narrow a gap may close. The moment on O3 (0.12 μB) counts as induced, and not as a spin.", "All of one atom's couplings add up to: Fe1 +91.9, Fe2 +205, Fe3 +139, Fe4 +216 meV. In such a sum each counts as positive where it favours this order. The model fades them out between 7 and 14 Å, and each sum is of the faded ones, though the chief couplings are given whole. Couplings that aren't listed change these sums markedly. In the model, parallel spins lie 101 meV per spin above this order, with the structure held.", "In the model this order is stable against every small turn, so no spiral, canting or other order lies lower.", "The magnons are from linear spin-wave theory without anisotropy. Their stiffness is the geometric mean of three principal values that run from 110 to 320 meV Å².", "With the same couplings, quantum spins that all had one S would have mean-field and Curie–Weiss temperatures (S + 1)/S times as large as these classical ones. But the model's moments differ in size, and if the real spins do too, no such factor holds."]}, "run_times": {"this_property": ["r²SCAN single point (30 atoms, 48 k-points, spin-polarised, light settings): 81 s on 16 vCPUs (Intel Xeon).", "r²SCAN single point with exchange couplings (30 atoms, 108 k-points, spin-polarised): 1.9 h on 16 vCPUs (Intel Xeon).", "UppASD, classical Heisenberg Monte Carlo temperature scan with the model's ground state and spin waves (8 spins and 1,179 couplings per cell, supercells of some thousands of spins): 25 s on 16 vCPUs (AMD EPYC).", "Together these used 30 vCPU-hours."]}}